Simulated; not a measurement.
{"formula": "ZnCrTeO6", "space_group": "P-31c", "property": "band gap and magnetic moments under pressure", "method": {"name": "r²SCAN, from cells of slightly less and more volume with the shape and atoms relaxed, at 0 K", "program": "dft", "known_error": "In our tests of r²SCAN on nine mostly stiff crystals without moments, the gap's dE/d ln V was on average 1.0 eV from the measured one and its dE/dP 7 meV per GPa, though a soft crystal's error per GPa can be many times that, and those tests say nothing of a magnet's slopes."}, "notes": ["The slopes leave out spin–orbit coupling, which can change them.", "The remaining notes are on the crystal's structure and ground state.", "r²SCAN can choose the wrong magnetic order, or give one to a crystal that really has none."], "caution": "The crystal's structure or ground state is in some doubt; see the notes after the results.", "values": {"gap_slope_with_pressure_meV_per_GPa": -14.9, "gap_slope_with_log_volume_eV": 2.04, "least_direct_gap_slope_with_log_volume_eV": 2.02, "log_moment_slope_with_log_volume": 0.19, "hydrostatic_bulk_modulus_GPa": 137}, "structure": {"cell": {"a": 5.012, "c": 8.952}, "sites": [["Zn", "2b", 0, 0, 0], ["Cr", "2c", "1/3", "2/3", 0.25], ["Te", "2d", "2/3", "1/3", 0.25], ["O", "12i", 0.0026, 0.3572, 0.134]], "relaxed_in": "r²SCAN", "starting_structure": "a calculated one from the Alexandria database"}, "ground_state": {"method": "r²SCAN", "program": "dft", "energy_above_hull_meV_per_atom": 62, "band_gap_eV": 0.45, "band_gap_with_spin_orbit_eV": 0.45, "magnetic_order": "ferromagnetic"}, "notes_on_the_results": {"notes": ["With 2% less and more volume (steps of 0.02 in ln V), and the shape and atoms relaxed, in the same magnetic order, the pressure changes by +2.89 and −2.57 GPa, which is a bulk modulus of 137 GPa. Each 1% of volume changes a by 0.20% and c by 0.60%.", "The r²SCAN gap changes by −39 meV when squeezed and by +43 meV when stretched, so dE/d ln V is 2.04 eV and dE/dP is −14.9 meV per GPa.", "The gap stays direct, so the least direct gap has nearly the same slope.", "The integral of the spin density's size, which is 0.27 μB per atom, changes by −0.39% when squeezed and by +0.37% when stretched, so d ln m/d ln V is 0.19. The net moment doesn't change.", "The remaining notes are on the crystal's structure and ground state.", "A distortion to a lower symmetry strains the crystal by up to 1.3% and shifts atoms by up to 0.08 Å, which is averaged out in the structure that is given.", "Without a U, the gap in r²SCAN of a compound with moments on an open d shell can be several times too narrow."]}, "run_times": {"this_property": ["r²SCAN relaxation in a fixed cell, 7 runs (18 atoms, 180 k-points, spin-polarised): from 22 s (1 step) to 63 s (7 steps) on 16 vCPUs (AMD EPYC), summing to 5.5 min.", "r²SCAN single point with band energies, 3 runs (18 atoms, 180 k-points, bands at 61 k-points, spin-polarised): 22 to 31 s each on 16 vCPUs (AMD EPYC), summing to 77 s.", "Together these used 1.8 vCPU-hours."]}}